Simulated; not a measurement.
{"formula": "OsBr6Cl2", "space_group": "P2_1/c", "property": "effective masses", "method": {"name": "r²SCAN+rVV10 without spin–orbit coupling or phonons, as the bare bands' conductivity masses, averaged over each edge's carriers at 300 K", "program": "The DFT code and BoltzTraP2 26.3.1", "known_error": "We have no test on magnets, whose masses depend strongly on the functional."}, "notes": ["A carrier's mass is the harmonic mean over directions.", "The distance to the next band is the least at one k-point, among the states within 0.1 eV of the edge.", "Spin–orbit coupling on its heavy atoms can change the masses markedly.", "The moments are held in their order, which a real crystal may have lost at 300 K. Another order, even of nearly the same energy, can halve or double a heavy mass.", "Values are capped at 50 mₑ. A heavier mass is only rough, and the interpolation's noise can make it far too light.", "The remaining notes are on the crystal's structure and ground state.", "Without a U, the gap in r²SCAN+rVV10 of a compound with moments on an open d shell can be several times too narrow.", "The magnetic orders were compared without spin–orbit coupling, which is strong on Os, and can change which is lowest.", "r²SCAN+rVV10 can choose the wrong magnetic order, or give one to a crystal that really has none."], "caution": "Some of these results are doubtful; see the notes after them.", "values": {"electron_mass_mₑ": 2.2, "electron_masses_by_direction_mₑ": {"at 22° from [101]": 0.87, "along b": 5.8, "along [10−1]": 19}, "electron_mass_within_layers_mₑ": 1.5, "electron_density_of_states_mass_mₑ": 3.5, "effective_density_of_conduction_states_at_300_K_per_cm3": 1.7e+20, "distance_to_the_next_conduction_band_of_its_spin_eV": 0.1, "hole_mass_mₑ": 2.7, "hole_masses_by_direction_mₑ": {"at 25° from the normal to the bc plane": 1.6, "along b": 2.1, "at 3° from [10−1]": "over 50"}, "hole_mass_within_layers_mₑ": 1.8, "hole_density_of_states_mass_mₑ": 5.0, "effective_density_of_valence_states_at_300_K_per_cm3": 2.8e+20, "distance_to_the_next_valence_band_of_its_spin_eV": 0.0}, "structure": {"cell": {"a": 7.094, "b": 7.183, "c": 10.58, "beta": 107.14}, "sites": [["Os", "2a", 0, 0, 0], ["Br", "4e", 0.1884, 0.2002, 0.534], ["Br", "4e", 0.3029, 0.6869, 0.5094], ["Br", "4e", 0.4466, 0.1907, 0.7594], ["Cl", "4e", 0.0493, 0.533, 0.7208]], "relaxed_in": "r²SCAN+rVV10", "starting_structure": "a calculated one from the Alexandria database"}, "ground_state": {"method": "r²SCAN+rVV10", "program": "dft", "energy_above_hull_meV_per_atom": 27, "magnetic_order": "antiferromagnetic"}, "notes_on_the_results": {"notes": ["Holes: 1.62 mₑ at 25° from the normal to the bc plane, 2.08 along b and 110 at 3° from [10−1], with a harmonic mean of 2.71. Within the layers the mass runs from 1.62 mₑ at 25° from the normal to the bc plane to 2.08 along b, with a harmonic mean of 1.82. Their density-of-states mass, with all bands and valleys, is 5.03 mₑ. At the edge's own wavevector, the next band of its spin lies 0.13 eV lower. Among the states within 0.1 eV of the edge, that vertical distance falls to zero.", "The gap of these bands, 0.38 eV, is well under HSE06's, 1.28, so their edges may be other states than the real ones, or have other shapes.", "The magnetic cell is twice as large as the crystal's primitive cell. That folds the bands, so the next band can be the same one, brought from another wavevector.", "The remaining notes are on the crystal's structure and ground state.", "The ground state's band edges weren't searched for again with spin–orbit coupling, so its gap with that may be too wide."]}, "run_times": {"this_property": ["r²SCAN+rVV10 single point with band energies, 8 runs (36 atoms, 40 k-points, spin-polarised): from 81 s (bands at 18 k-points) to 6.8 min (bands at 160 k-points) on 16 vCPUs, summing to 29 min.", "BoltzTraP2, band interpolation and Boltzmann transport (36 atoms, 18 bands, 643 irreducible k-points): 11 s on 4 vCPUs (Intel Xeon).", "Together these used 7.9 vCPU-hours."]}}